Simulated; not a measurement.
{"formula": "EuBr2", "space_group": "P4/n", "property": "lattice thermal conductivity", "of": {"temperature_K": 600}, "method": {"name": "the phonons' Boltzmann equation with three-phonon, four-phonon and isotope scattering but none by spins, and wave-like tunnelling between branches, on forces from r²SCAN+rVV10", "program": "The DFT code, phono3py 4.13 and FourPhonon 1.3, with our own scripts for the force constants", "known_error": "In our tests near 300 K, some in PBEsol, crystals that were too anharmonic for this method or had imaginary modes came out at 0.3 to 4 times the measured value."}, "notes": ["The forces are those of the ferromagnetic state that was calculated, at 0 K. Heat that the spins carry is left out, and so is their scattering of phonons. That scattering would lower the lattice's part, above all where the spins are disordered. In our test at 300 K, MnF₂, MnO and MnTe, and NiO and Fe₂O₃ with a U, came out at 0.7 to 1.4 times their measured conductivities, but Cr₂O₃ at 3.4 times.", "An element's sites are numbered in the order in which the structure lists them.", "Wavevectors q are in the reciprocal axes of the conventional cell.", "The remaining notes are on the crystal's structure and ground state.", "r²SCAN can make the volume of a compound of divalent Eu 5% too small.", "Going by its formulas, the lowest mixture of competing phases holds more trivalent Eu than the crystal does. r²SCAN binds that ion too weakly, and so puts the crystal too low against that mixture, by up to about 40 meV per atom.", "r²SCAN puts europium's filled 4f states too high, so the real gap may be much wider than r²SCAN's.", "r²SCAN+rVV10 can choose the wrong magnetic order, or give one to a crystal that really has none."], "caution": "Some of these results are doubtful; see the notes after them.", "values": {"conductivity_W_per_m_K": null}, "structure": {"origin_choice": 2, "cell": {"a": 11.449, "c": 6.991}, "sites": [["Eu", "2c", 0.25, 0.25, 0.1365], ["Eu", "8g", 0.0896, 0.5993, 0.2494], ["Br", "2a", 0.25, 0.75, 0], ["Br", "2b", 0.25, 0.75, 0.5], ["Br", "8g", 0.0392, 0.3415, 0.3723], ["Br", "8g", 0.0417, 0.1618, 0.8896]], "relaxed_in": "r²SCAN+rVV10", "starting_structure": "a calculated one from the Materials Project"}, "ground_state": {"method": "r²SCAN+rVV10", "program": "dft", "energy_above_hull_meV_per_atom": 0, "magnetic_order": "ferromagnetic"}, "notes_on_the_results": {"notes": ["The conductivity isn't settled, since in displacements as large as thermal motion's at 600 K the cubic forces are 31.6% of the harmonic ones, and we trust force constants of the lattice at rest only up to 30%. The fitted force constants give no imaginary phonon.", "Its phonons' widths are on average 11.2% of their frequencies, where we trust this perturbation theory only up to 8%. The solution itself came to 0.38 W/(m K), as a mean over directions. That and the figures below may be far off, and count as no values. In our tests, crystals that were too anharmonic mostly came out at 0.4 to 0.9 times their measured conductivities, but CuI at 4 times. The force constants were fitted to the forces in 48 randomly displaced supercells, with Born charges found by perturbation theory with PBEsol+U, on the crystal as relaxed in that, with a U of 8.8 eV on Eu.", "By direction, the solution came to 0.40 W/(m K) in the plane of a and b, and 0.34 along c.", "The heat capacity is 1.35 MJ/(m³ K). In displacements as large as classical thermal motion's, the cubic forces are 32% of the harmonic ones. The strongest bonds set that figure, which says little of a loosely held atom. Over all the modes, most of which carry little heat, the phonons' widths are on average 11.2% of their frequencies. Four-phonon collisions make 18% of the scattering of those that carry the heat.", "Half of the heat is carried by phonons below 23 cm⁻¹, and nine tenths below 105, in a spectrum that reaches 163. Half is carried by free paths of over 4.4 nm, in modes that hold 0.60% of the heat capacity. Half is carried by phonons that are faster than 1.5 km/s, and half by those that live longer than 2.8 ps. These medians follow whichever modes still carry the heat, so more scattering can raise them.", "By frequency, in steps of 20 cm⁻¹ from zero, the shares of the heat are 42, 31, 8, 5, 3, 4 and 3%, with 4% above 140. By branch, counted from the lowest at each wavevector, the first 6 carry 24, 27, 17, 3, 1 and 0%, and the other 84 together 28%.", "These are the 8 modes with the largest shares of the heat on this mesh of 175 wavevectors, each with its number of equivalent wavevectors, its frequency, speed and lifetime, and their joint share: branch 2 at q = (1/5, 0, 1/7), ×8, 15 cm⁻¹, 1.6 km/s, 10 ps, 6.5%; branch 3 at q = (1/5, 0, 0), ×4, 19 cm⁻¹, 3.1 km/s, 5.0 ps, 6.1%; branch 1 at q = (1/5, 0, 0), ×4, 9 cm⁻¹, 1.6 km/s, 15 ps, 4.6%; branch 3 at q = (0, 0, 1/7), ×2, 18 cm⁻¹, 2.4 km/s, 8.1 ps, 3.7%; branch 3 at q = (1/5, 0, 1/7), ×8, 25 cm⁻¹, 2.5 km/s, 2.3 ps, 3.4%; branch 1 at q = (1/5, 0, 1/7), ×8, 14 cm⁻¹, 1.6 km/s, 5.5 ps, 3.2%; branch 1 at q = (1/5, 1/5, 1/7), ×8, 17 cm⁻¹, 1.5 km/s, 6.2 ps, 3.0%; branch 2 at q = (1/5, 0, 0), ×4, 10 cm⁻¹, 1.7 km/s, 7.2 ps, 2.6%. The modes nearest Γ also stand for the longer waves that the mesh misses, so their shares, and those of the lowest frequencies, depend on the mesh. The four-phonon rates are sampled at random, so the lifetime and share of a mode that is scattered mostly that way can be far off.", "It would be 9% higher without four-phonon scattering, the same with one isotope of each element, and the same by relaxation times. Tunnelling between modes gives 63% of it, or 0.24 W/(m K), which is left out of the shares of the heat above. Our own correction for the longest sound waves, which phono3py's mesh samples poorly, gives 6% of the conductivity. In grains of 100 nm, whose walls scatter every phonon, it is 0.37 W/(m K), or 97% as much. That includes 0.24 W/(m K) of tunnelling, which was calculated again with the walls' scattering added to the modes' widths. Of the heat in those grains, tunnelling aside, half is carried below 25 cm⁻¹ and nine tenths below 109, and the lowest three branches carry 66%. With tunnelling, the conductivity within such a grain is 0.39 W/(m K) along a, 0.39 along b and 0.32 along c. Tunnelling isn't calculated again for the mean values without four-phonon scattering and with one isotope of each element, but is held at 0.24 W/(m K).", "By the fitted force constants, the lowest optical mode at Γ is 39 cm⁻¹, with 64% of its kinetic energy on Eu (64% on Eu2) and 36% on Br (14% on Br3); and the lowest mode of the waves that double the cell, at X, is 22 cm⁻¹, moving the atoms mostly along c, with 50% of its kinetic energy on Eu (40% on Eu2 and 11% on Eu1) and 50% on Br (21% on Br4 and 19% on Br3). Under 40 cm⁻¹ the fit can be off by tens of cm⁻¹, and can hide a weak instability. A mode can be low because its atoms are heavy, so these shares needn't show which atom is held most loosely.", "At 600 K its phonons are strongly damped. Heat then also shifts their frequencies, which is left out, and can change the value by a third or more.", "A separate calculation of its harmonic spectrum, by frozen waves, found no imaginary mode at its own wavevectors."]}, "run_times": {"this_property": ["Drawing of randomly displaced supercells: 2 s on 4 vCPUs (AMD EPYC).", "r²SCAN+rVV10 single point, 52 runs (spin-polarised): from 30 s (120 atoms, 1 k-point) to 7.3 min (150 atoms, 2×2×2 k-mesh) on 16 vCPUs (AMD EPYC), summing to 99 min.", "PBEsol+U single point (30 atoms, 12 k-points, spin-polarised): 48 s on 4 vCPUs (AMD EPYC).", "PBEsol+U single point (30 atoms, 54 k-points, spin-polarised): 24 s on 16 vCPUs (AMD EPYC).", "PBEsol+U relaxation (30 atoms, 12 k-points, spin-polarised, 5 steps): 26 s on 16 vCPUs (AMD EPYC).", "PBEsol+U single point with band energies, 2 runs (30 atoms, 54 k-points, spin-polarised): 37 s (bands at 10 k-points) and 65 s (bands at 34 k-points) on 16 vCPUs (AMD EPYC).", "PBEsol+U DFPT permittivity and Born charges with their ground state (30 atoms, 12 k-points, further k-points of its own for the field's response, spin-polarised): 1.9 min on 16 vCPUs (AMD EPYC).", "phono3py and FourPhonon, phonon Boltzmann transport with three-phonon scattering and randomly sampled four-phonon processes, after a fit of force constants to given forces (30 atoms, 175 three-phonon q-points): 4.7 min on 16 vCPUs (AMD EPYC).", "Together these used 29 vCPU-hours."]}}